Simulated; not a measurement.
{"formula": "CoGa2O4", "space_group": "Imma", "property": "relaxed structure and ground state", "method": {"name": "vdW-DF2", "program": "VASP 6.6.1", "in_general": "The crystal is relaxed with density functional theory in VASP, a plane-wave PAW code, using vdW-DF2, a nonlocal van der Waals functional, with spin. DFT starts from a learned potential's guess (PET-MAD or PET-OMat) where that lies near the starting structure, and from the starting structure too where the guess goes far. A few collinear magnetic orders are tried wherever a moment survives, and the relaxation keeps the starting symmetry unless such an order lowers it. All this is at 0 K, for perfectly ordered crystals, without zero-point energy, spin–orbit coupling or a Hubbard U. VASP gives the energies, forces and stresses, and our own optimiser moves the atoms and the cell, with the stress corrected for the finite cutoff.", "caveats": ["This functional's exchange is a GGA's, which makes a magnetic insulator's gap far too narrow, or closes it. In our test rev-vdW-DF2 gave NiCl₂ 1.0 eV, where HSE06 gave 4.2.", "The ground state's runs didn't search the filling of the open d or f shell, so a state of lower energy, perhaps with a gap, may have been missed.", "The real crystal is a cubic spinel with somewhat over half its Co on octahedral sites, mixed with Ga, and the rest on tetrahedral ones. This is an ordered model with all of it on octahedral sites, in Imma, whose a and b axes lie at 45° to the cube's."]}, "notes": ["This functional's exchange is a GGA's, which makes a magnetic insulator's gap far too narrow, or closes it. In our test rev-vdW-DF2 gave NiCl₂ 1.0 eV, where HSE06 gave 4.2."], "structure": {"cell": {"a": 5.963, "b": 6.114, "c": 8.628}, "sites": [["Co", "4c", 0.25, 0.25, 0.25], ["Ga", "4a", 0, 0, 0], ["Ga", "4e", 0, 0.25, 0.6346], ["O", "8h", 0, 0.0076, 0.2356], ["O", "8i", 0.235, 0.25, 0.999]], "relaxed_in": "vdW-DF2", "starting_structure": "a calculated one from the Alexandria database", "before_relaxation": {"space_group": "Imma", "cell": {"a": 5.86, "b": 6.003, "c": 8.452}, "sites": [["Co", "4c", 0.25, 0.25, 0.25], ["Ga", "4a", 0, 0, 0], ["Ga", "4e", 0, 0.25, 0.6348], ["O", "8h", 0, 0.0065, 0.2361], ["O", "8i", 0.2352, 0.25, 0.9984]]}}, "values": {"volume_Å3_per_atom": 11.23, "density_g_per_cm3": 5.54, "formation_energy_eV_per_atom": -1.669, "band_gap_eV": 0.0, "magnetic_order": "antiferromagnetic", "net_spin_moment_μB_per_formula_unit": 0.0, "largest_atomic_spin_moment_μB": 2.45}, "notes_on_the_results": {"notes": ["Relaxed CoGa₂O₄: space group Imma, 14 atoms in the primitive cell, 11.23 Å³ per atom, 5.54 g/cm³", "Neighbours: Co has 6 O (4 at 2.11 and 2 at 2.17 Å) [CoO₆ octahedron, angles 85 to 95°]. Ga1 has 6 O (2 at 2.03 and 4 at 2.07 Å) [GaO₆ octahedron, angles 85 to 95°]. Ga2 has 4 O (2 at 1.93 and 2 at 1.96 Å) [GaO₄ tetrahedron]. O1 has 2 Ga at 1.93 and 2.03 Å and 2 Co at 2.11 Å. O2 has 3 Ga (1 at 1.96 and 2 at 2.07 Å) and 1 Co at 2.17 Å. The shortest Co–Co distance is 2.98 Å, Co–Ga 3.04 Å and Ga–Ga 3.06 Å.", "Formation energy: −1.669 eV per atom, from ferromagnetic hcp Co (space group P6_3/mmc), α-Ga (space group Cmce) and O₂ molecules.", "Magnetism: antiferromagnetic, with no net moment. Spins are opposed in all of the Co–Co pairs at 2.98 Å. The spins form alternating (100) layers, 3.0 Å apart. The moments within atomic spheres, whose radii are about 0.4 of each atom's shortest bond and so grow with it, are Co ±2.45, O2 ±0.04 μB.", "This is the lowest state found from nine collinear starts. On the structure relaxed from parallel spins, rougher runs with fewer k-points give the states these energies in meV per Co, by the share of Co–Co pairs that are opposed: this order (all at 2.98 Å and none at 5.29 Å), −25; all at 2.98 Å and half at 5.29 Å, −22; none at 2.98 Å and all at 5.29 Å, −13.8; all at 2.98 Å and all at 5.29 Å, −12.5; parallel, 0. With each relaxed and with the full k-points, this state lies 25 meV per Co below parallel spins. The list leaves out further states, from −11.7 up.", "Band gap (vdW-DF2): none, or under 0.05 eV, as the valence and conduction bands touch or nearly do. The density of states at the Fermi level, averaged over about 0.1 eV, is 0.03 per eV per atom."]}, "run_times": {"this_calculation": ["The learned potential PET-OMat, first guess at the structure, which DFT may not use (14 atoms): 7 s on 4 vCPUs (AMD EPYC).", "VASP, vdW-DF2 single point, 7 runs (14 atoms): from 54 s (3×3×3 k-mesh, spin-polarised, light settings) to 15 min (128 k-points, spin-polarised, light settings) on 16 vCPUs, summing to 38 min.", "VASP, vdW-DF2 single point, 7 runs (28 atoms, spin-polarised): from 4.0 min (54 k-points, light settings) to 32 min (64 k-points, light settings) on 32 vCPUs, summing to 85 min.", "The learned potential PET-OMat, finite-difference Hessian to precondition DFT's relaxation, 3 runs: from 11 s (14 atoms) to 14 s (28 atoms) on 4 vCPUs (AMD EPYC), summing to 37 s.", "VASP, vdW-DF2 relaxation, 2 runs (14 atoms, 5×5×5 k-mesh): 7.8 min (5 steps) and 18 min (spin-polarised, 4 steps) on 16 vCPUs.", "VASP, vdW-DF2 relaxation (28 atoms, 72 k-points, spin-polarised, 3 steps): 25 min on 32 vCPUs (AMD EPYC).", "VASP, vdW-DF2 single point with band energies (28 atoms, 150 k-points, bands at 410 k-points, spin-polarised): 89 min on 32 vCPUs (AMD EPYC).", "Together these used 123 vCPU-hours."]}}